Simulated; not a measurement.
{"formula": "RbK2SnSb3", "space_group": "Cm", "property": "Mössbauer parameters", "of": {"nucleus": "119Sn"}, "method": {"name": "r²SCAN+rVV10", "program": "dft", "known_error": "These runs use's own PAW data, which differ from the ground state's."}, "notes": ["The parameters are for atoms at rest. Velocities are for the γ ray of 23.87 keV. The splitting has the sign of eQVzz, for the excited level's tabulated quadrupole moment Q of −132 mb (Stone, IAEA, INDC(NDS)-0833, 2021).", "The isomer shift is against CaSnO₃ or SnO₂, from the density at the nucleus by a straight line that is fitted to the measured shifts of 27 sites. How well it ranks similar crystals hasn't been tested.", "Spin–orbit coupling is left out, which can move the gradients at and beside Sn and Sb. In our tests it moved some heavy elements' by next to nothing, and Bi's in Bi₂Se₃ by over half."], "caution": "The crystal's structure or ground state is in some doubt; see the notes after the results.", "values": {"sites": {"Sn": {"isomer_shift_mm_per_s": 2.38, "quadrupole_splitting_mm_per_s": 1.42, "Vzz_1e21_V_per_m2": -16.7, "asymmetry": 0.4, "Vzz_axis": "at 55° to its shortest bond (to Sb)"}}}, "structure": {"cell": {"a": 17.741, "b": 4.305, "c": 7.076, "beta": 96.59}, "sites": [["Rb", "2a", 0, 0, 0], ["K", "2a", 0.2897, 0, 0.7381], ["K", "2a", 0.703, 0, 0.2461], ["Sn", "2a", 0.0862, 0, 0.4903], ["Sb", "2a", 0.3663, 0, 0.2523], ["Sb", "2a", 0.6276, 0, 0.7503], ["Sb", "2a", 0.9207, 0, 0.5009]], "relaxed_in": "r²SCAN+rVV10", "starting_structure": "a calculated one, made by putting other elements into a structure from the Materials Project or the Crystallography Open Database and relaxing it with the learned potential PET-OMat"}, "ground_state": {"method": "r²SCAN+rVV10", "program": "dft", "energy_above_hull_meV_per_atom": 18, "magnetic_order": "none"}, "notes_on_the_results": {"notes": ["By Löwdin's projections in the DFT code, Sn's valence shell holds 1.62 s and 2.68 p electrons, of which the p orbital along the axis of Vzz holds 1.11 electrons, and the two across it 0.79 each on average. These counts move charge from anions to cations, so they compare only between sites with like neighbours, and to about 0.03 electron. In our tests such counts followed large changes of a gradient, but not always those of about 10%. In a few test crystals an s electron was worth about +3.6 mm/s of shift, and a p electron −0.4.", "The remaining notes are on the crystal's structure and ground state.", "The ground state's bands, in r²SCAN+rVV10, touch or overlap only slightly, and that functional can close a real gap."]}, "run_times": {"this_property": ["r²SCAN+rVV10 single point with electric field gradients (7 atoms, 1,600 k-points): 2.0 min on 16 vCPUs (Intel Xeon).", "r²SCAN+rVV10 single point with electric field gradients on a coarser k-mesh as a check (7 atoms, 756 k-points): 1.8 min on 4 vCPUs (Intel Xeon).", "r²SCAN+rVV10 single point (7 atoms, 162 k-points): 70 s on 4 vCPUs (Intel Xeon).", "Together these used 45 vCPU-minutes."]}}